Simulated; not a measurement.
{"fragment": "cyclo[CH2CH2CH2CH2CH]", "formula": "C5H9", "face": "CoAl(110)", "about": "Part of a network of reactions for the thermal atomic layer deposition of CoAl on itself. The slab was cut from the crystal at rev-vdW-DF2's lattice (a = 2.839 Å), and is 6.2 Å thick, with its lowest 50% of atoms held and Al and Co outermost. It's the face that NiAl and RhAl have lowest in rev-vdW-DF2, and its surface energy is 5% above that of CoAl's own lowest, (210), at the middle of the film's range of chemical potentials. In rev-vdW-DF2's tests of this slab with Cl, CO and an adatom, a finer k-mesh than the energies' moved an energy of adsorption by up to 0.02 eV (0.8%), a wider cell (where the site was the same) by 0.006 eV (0.3%), and more held layers by 0.04 eV (1.9%), where the percentages are of those energies' mean size. The clean slab has no moment in rev-vdW-DF2, but r²SCAN+rVV10 has a magnetic state that is 41 meV an atom lower, which isn't used.", "method": "Plane-wave PAW DFT. rev-vdW-DF2 made the structures and vibrations, from starts that learned potentials proposed, and r²SCAN+rVV10, optB88-vdW and RPBE are single points on those structures. optB88-vdW is close kin to rev-vdW-DF2, so their agreement shows little, and RPBE has no dispersion, so it binds large fragments too weakly. A star marks what is adsorbed. Each fragment is alone in its cell on a clean face, where a film that grows is crowded and rough. Energies are electronic, with no zero-point energy unless they say so. The slab is Al32Co32, with its lowest 32 atoms held, in a cell of 0.91 nm² by 25 Å, with a dipole correction. Its k-mesh is 2×2 shifted for structures and 3×3 shifted for energies, which are extrapolated from a Gaussian smearing of 0.2 eV. Each energy had a search for lower electronic states. rev-vdW-DF2's also tested for a magnet, and the other methods have spin only where it found one. Free molecules and solids were relaxed in rev-vdW-DF2 too, in cells and meshes of their own, and each method has one cutoff for them and the slab. Atoms count as bonded within 1.22 times the sum of their covalent radii plus 0.1 Å, and hollows of different stacking aren't told apart. Wavenumbers are with the slab held still, so by the reduced mass the stretch of a bond to one of its atoms is too low, by up to about half where that atom is much the lighter.", "search": "The learned potential PET-MAD relaxed 112 starts, which were made by docking it at random sites. It then tried 96 changes to the lowest. Another learned potential relaxed 144 more starts. DFT relaxed 5 of the proposed structures.", "known_errors": ["Against 9 binding energies of H, O and small molecules on Ru, Rh and Ir, derived from measurements, the mean absolute error was 0.33 eV (29% of the mean size) in rev-vdW-DF2, 0.49 (43%) in r²SCAN+rVV10, 0.33 (29%) in optB88-vdW and 0.29 (25%) in RPBE. In rev-vdW-DF2, all of them were too strong. RPBE's error is mostly that of NH₃ and two alkanes, which it binds too weakly or not at all. In rev-vdW-DF2, 7 differences between them of over 0.2 eV (0.61 on average) were 25% off, and 100% had the right sign. So rev-vdW-DF2 missed our pass mark (0.2 eV and 25%, with differences under 50% off and 85% right in sign). Trends between faces are barely tested. No measured case had a halogen, a precursor or a large ligand, or was on Mo or a compound.", "A random 75 early fragments were searched again, about three times as hard and from another seed. In rev-vdW-DF2 that found a state over 0.1 eV lower (3% of a mean formation energy) in 6 of them, by at most 0.8 eV. The larger ones among them had had about 50 to 65 starts on PET-MAD, where later ones have 112."], "first_starts_that_became_something_else_on_PET-MAD": {"cyclo[CH2CH2CH2CHCH]* + H*": 2}, "formation_energy_eV": {"reaction": "5 CH4(g) → cyclo[CH2CH2CH2CH2CH]* + 5.5 H2(g)", "rev-vdW-DF2": 3.55, "r²SCAN+rVV10": 3.85, "optB88-vdW": 3.71, "RPBE": 5.37, "range": "1.82 eV, 44% of their mean size (0.30 eV without RPBE)", "signs": "agree"}, "in_rev-vdW-DF2": {"bonded": "C to 1 Al and 2 Co; H to 1 Co (×2); C to 1 Co", "bonds_to_the_slab_Å": {"C1–Co(s)": [2.14, 2.16], "C1–Al(s)": [2.36], "H2–Co(s)": [1.74], "C12–Co(s)": [2.17], "H13–Co(s)": [1.64]}, "own_bonds_Å": {"C1–H2": 1.17, "C1–C3": 1.56, "C3–C6": 1.53, "C6–C9": 1.53, "C1–C12": 1.51, "C9–C12": 1.54, "C12–H13": 1.23}, "bader_charge_e": -0.49, "bader_charges_e": {"C1": -0.45, "C3": -0.0, "C6": 0.04, "C9": 0.04, "C12": -0.07}, "work_function_eV": {"clean": 5.0, "with_it": 3.92}, "d_band_centre_of_the_bonded_atoms_when_clean_eV": -0.72, "largest_move_of_a_slab_atom_Å": 0.28, "wavenumbers_cm-1": "76 80 124 177 218 235 308 370 557 642 760 820 849 858 886 901 970 1017 1029 1058 1108 1136 1163 1210 1233 1266 1288 1301 1321 1423 1429 1440 1576 1685 2211 2861 2913 2923 2930 2944 2989 2996", "poses_and_their_eV_above_it_on_the_structures_mesh": [["C to 1 Al and 2 Co; H to 1 Co (×2); C to 1 Co", 0.0], ["C to 2 Co; H to 1 Co", 0.0], ["C to 2 Co; H to 1 Co", 0.02], ["C to 1 Al and 2 Co; H to 1 Co (×2); C to 1 Co", 0.06], ["C to 1 Al and 2 Co; C to 1 Co (×2); H to 1 Co (×2)", 0.11]], "structure_Å": "C1 0.00 0.00 1.62; H2 -1.07 -0.46 1.65; C3 0.90 -0.79 2.62; H4 1.48 -1.62 2.17; H5 0.23 -1.27 3.35; C6 1.79 0.26 3.28; H7 2.19 -0.08 4.25; H8 2.65 0.48 2.63; C9 0.88 1.48 3.41; H10 1.42 2.43 3.47; H11 0.24 1.39 4.31; C12 -0.05 1.41 2.17; H13 0.41 2.29 1.45; H14 -1.07 1.78 2.37; Al(s) 1.38 -0.87 -0.09; Co(s) -1.11 -0.72 -0.07; Co(s) 0.48 1.42 0.07"}, "run_times": ["a search for a fragment's poses with the learned potential PET-MAD (78 atoms): 763 s on 16 vCPUs (AMD EPYC).", "relaxations with a learned potential, and not DFT (78 atoms): 27 s on one shared H100.", "rev-vdW-DF2 relaxation of a slab, 6 runs (64 to 78 atoms): 17 to 130 s each on 16 vCPUs (AMD EPYC).", "rev-vdW-DF2 single point on a slab, with a search for lower electronic states, 4 runs (64 to 78 atoms): 11 to 541 s each on 16 vCPUs (AMD EPYC).", "r²SCAN+rVV10 single point on a slab, with a search for lower electronic states, 2 runs (64 to 78 atoms): 66 to 161 s each on 16 vCPUs (AMD EPYC).", "optB88-vdW single point on a slab, with a search for lower electronic states, 2 runs (64 to 78 atoms): 23 to 34 s each on 16 vCPUs (AMD EPYC).", "RPBE single point on a slab, with a search for lower electronic states, 2 runs (64 to 78 atoms): 18 to 40 s each on 16 vCPUs (AMD EPYC).", "rev-vdW-DF2 force constants of an adsorbate by finite differences in the DFT code, 3 runs (78 atoms): 316 to 527 s each on 16 vCPUs (AMD EPYC)."]}